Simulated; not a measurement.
{"formula": "BaCa2P2", "space_group": "P-3m1", "property": "effective masses", "method": {"name": "r²SCAN+rVV10 without spin–orbit coupling or phonons, as the bare bands' conductivity masses, averaged over each edge's carriers at 300 K", "program": "The DFT code and BoltzTraP2 26.3.1", "known_error": "In our tests against HSE06 with spin–orbit coupling, r²SCAN's mean masses were 8% off for the electrons of 12 semiconductors and 13% off for the holes of nine, which were mostly too light."}, "notes": ["A carrier's mass is the harmonic mean over directions.", "The distance to the next band is the least at one k-point, among the states within 0.1 eV of the edge.", "The remaining notes are on the crystal's structure and ground state.", "The gap in r²SCAN+rVV10 is typically 20 to 30% too narrow, by our tests."], "structure": {"cell": {"a": 4.752, "c": 7.807}, "sites": [["Ba", "1a", 0, 0, 0], ["Ca", "2d", "1/3", "2/3", 0.3622], ["P", "2d", "1/3", "2/3", 0.7418]], "relaxed_in": "r²SCAN+rVV10", "starting_structure": "a calculated one, made by putting other elements into a structure from the Materials Project or the Crystallography Open Database and relaxing it with the learned potential PET-OMat"}, "values": {"electron_mass_mₑ": 0.62, "electron_masses_by_direction_mₑ": {"in the ab plane": 0.56, "along c": 0.81}, "electron_density_of_states_mass_mₑ": 1.4, "effective_density_of_conduction_states_at_300_K_per_cm3": 4.1e+19, "conduction_bottom_at": "M", "distance_to_the_next_conduction_band_eV": 1.4, "hole_mass_mₑ": 2.0, "hole_masses_by_direction_mₑ": {"in the ab plane": 1.7, "along c": 3.0}, "hole_density_of_states_mass_mₑ": 7.2, "effective_density_of_valence_states_at_300_K_per_cm3": 4.8e+20, "valence_top_at": "Γ", "distance_to_the_next_valence_band_eV": 0.0}, "ground_state": {"method": "r²SCAN+rVV10", "program": "dft", "energy_above_hull_meV_per_atom": 0, "magnetic_order": "none"}, "run_times": {"this_property": ["r²SCAN+rVV10 single point with band energies, 2 runs (5 atoms, 75 k-points): 7 s (bands at 11 k-points) and 8 s (bands at 54 k-points) on 4 vCPUs (AMD EPYC).", "r²SCAN+rVV10 single point with band energies, 4 runs (5 atoms, 75 k-points): from 5 s (bands at 320 k-points) to 7 s (bands at 264 k-points) on 16 vCPUs (AMD EPYC), summing to 24 s.", "BoltzTraP2, band interpolation and Boltzmann transport (5 atoms, 5 bands, 559 irreducible k-points): 42 s on 4 vCPUs (AMD EPYC).", "Together these used 10 vCPU-minutes."]}}